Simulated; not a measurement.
{"formula": "Cu2(PO4)(OH)", "space_group": "P2_1/c", "property": "a calculation that gave no result", "of": {"calculation": "magnetocrystalline anisotropy", "settings": {"functional": "r2SCAN", "self-consistent": false}}, "method": {"name": "magnetocrystalline anisotropy, for the crystal as relaxed in r²SCAN+U (U = 3 eV on Cu)", "program": "dft"}, "notes": ["The remaining notes are on the crystal's structure and ground state.", "In our tests on ten oxides and oxychlorides of divalent Cu, the gap in r²SCAN with a U missed measured ones by 0.4 eV on average, and was from 1.0 too narrow to 0.4 too wide.", "r²SCAN+U can choose the wrong magnetic order, or give one to a crystal that really has none."], "structure": {"cell": {"a": 5.887, "b": 8.387, "c": 9.964, "beta": 126.12}, "sites": [["Cu", "4e", 0.1258, 0.126, 0.1376], ["Cu", "4e", 0.2478, 0.5018, 0.9983], ["H", "4e", 0.4118, 0.2102, 0.4224], ["P", "4e", 0.2395, 0.7483, 0.2333], ["O", "4e", 0.1103, 0.7291, 0.8278], ["O", "4e", 0.1349, 0.5879, 0.1341], ["O", "4e", 0.1379, 0.6161, 0.6027], ["O", "4e", 0.3772, 0.1034, 0.376], ["O", "4e", 0.4406, 0.2493, 0.6454]], "relaxed_in": "r²SCAN+U (U = 3 eV on Cu)", "starting_structure": "a measured one from the Crystallography Open Database"}, "ground_state": {"method": "r²SCAN+U", "program": "dft", "energy_above_hull_meV_per_atom": 0, "magnetic_order": "antiferromagnetic"}, "notes_on_the_results": {"notes": ["The anisotropy is not settled, since second variation couldn't be solved, and self-consistent runs alone aren't made for an order of so low a symmetry. The finest k-mesh has 18 points, with a smearing of 0.05 eV.", "The remaining notes are on the crystal's structure and ground state.", "The crystal's relaxation began in space group Pnnm with 36 atoms in the primitive cell, and didn't keep that symmetry."]}, "run_times": {"this_calculation": ["r²SCAN single point with force-theorem magnetic anisotropy, stopped by an error (72 atoms, 18 k-points, spin-polarised): 4.3 min on 16 vCPUs (AMD EPYC).", "r²SCAN single point (72 atoms, 18 k-points, spin-polarised): 1.8 min on 16 vCPUs (AMD EPYC).", "pymatgen, Ewald sums of magnetic dipoles: 1 s on 4 vCPUs (AMD EPYC).", "Together these used 97 vCPU-minutes."]}}